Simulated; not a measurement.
{"formula": "Fe5Ni4Cu", "space_group": "P-1", "property": "relaxed structure and formation energy", "method": {"name": "r²SCAN", "program": "dft", "known_error": "On magnetic metals in our tests, it missed measured formation enthalpies by 0.08 eV per atom and volumes by 2% on average. Its competing phases and elements may have used any of our builds. Put on one zero, their energies agreed within 0.13 meV per atom in nine of ten, but about one magnetic run in fifty ended in another state."}, "notes": ["A learned potential took the relaxation's first steps, and DFT finished it. No distortion of lower symmetry was looked for, except any that an order of spins or orbitals brings, so the crystal may be unstable against one.", "The hull is built from a list of measured and predicted phases of these elements, in the same method. Most of those were relaxed by a learned potential and then loosely by DFT, which in a few left the potential's cell as it was.", "In our tests the cohesive energies of 22 transition metals missed by 0.4 eV per atom on average, and a compound carries its elements' errors in proportion.", "The states at the Fermi level are averaged over about 0.1 eV.", "A label such as Fe1 counts that element's sites, in the structure's order.", "The formation energy is relative to ferromagnetic bcc Fe, ferromagnetic fcc Ni and fcc Cu.", "Our list of phases has no other structure of this formula, so none was compared.", "r²SCAN puts the magnetic metals Cr, Fe and Co too low in energy beside many of their compounds, so one that has been made can seem unstable, most of all where that element is among its competing phases. In our tests, the formation energies of CoSb, Co₂P, Zr₂Co, HfCo₂, FeGe, FeSi and Cr₃Si lay about 0.1 to 0.2 eV per atom above measured ones, but those of Pt's alloys with Cr or Fe (CrPt₃, FePt, FePt₃ and Fe₃Pt) lay about as far below.", "r²SCAN can give a metal moments that are too large, or that the real one lacks, and can choose the wrong order."], "structure": {"cell": {"a": 4.307, "b": 5.054, "c": 5.684, "alpha": 75.97, "beta": 75.12, "gamma": 75.05}, "sites": [["Fe", "1a", 0, 0, 0], ["Fe", "2i", 0.1987, 0.3103, 0.6023], ["Fe", "2i", 0.3962, 0.1021, 0.2037], ["Ni", "2i", 0.2, 0.8054, 0.5956], ["Ni", "2i", 0.4047, 0.5975, 0.1982], ["Cu", "1c", 0, 0.5, 0]], "relaxed_in": "r²SCAN", "before_relaxation": {"source": "a calculated one from the Alexandria database", "space_group": "P-1", "cell": {"a": 4.357, "b": 5.087, "c": 5.636, "alpha": 76.63, "beta": 75.18, "gamma": 74.1}, "sites": [["Fe", "1a", 0, 0, 0], ["Fe", "2i", 0.1993, 0.3045, 0.6004], ["Fe", "2i", 0.3987, 0.0989, 0.1998], ["Ni", "2i", 0.201, 0.8044, 0.5966], ["Ni", "2i", 0.4027, 0.5958, 0.2005], ["Cu", "1c", 0, 0.5, 0]]}}, "values": {"formation_energy_eV_per_atom": -0.018, "energy_above_hull_meV_per_atom": 68, "cohesive_energy_eV_per_atom": 4.6, "band_gap_eV": 0.0, "states_at_fermi_level_per_eV_per_atom": 0.65, "unenhanced_sommerfeld_coefficient_mJ_per_K2_per_mol_of_atoms": 1.53, "density_g_per_cm3": 8.45, "volume_Å3_per_atom": 11.34, "magnetic_order": "ferromagnetic", "kind_of_order_is_decided_in_this_method": true, "net_moment_μB_per_formula_unit": 17.22, "dimensions_of_bonding": 3, "is_polar": false, "nearest_neighbours_Å": {"Fe–Ni": 2.45, "Fe–Fe": 2.49, "Ni–Cu": 2.49}, "neighbours": {"Fe1": "6 Fe (4 at 2.51 and 2 at 2.53 Å), 2 Cu at 2.53 Å and 4 Ni (2 at 2.55 and 2 at 2.58 Å) [cuboctahedron]", "Fe2": "7 Ni at 2.47 to 2.56 Å, 4 Fe at 2.49 to 2.58 Å and 1 Cu at 2.53 Å [cuboctahedron]", "Fe3": "6 Ni at 2.45 to 2.55 Å, 5 Fe at 2.51 to 2.62 Å and 1 Cu at 2.53 Å [cuboctahedron]", "Ni1": "8 Fe at 2.45 to 2.58 Å, 3 Ni (1 at 2.49, 1 at 2.55 and 1 at 2.58 Å) and 1 Cu at 2.52 Å [cuboctahedron]", "Ni2": "7 Fe at 2.47 to 2.55 Å, 2 Cu at 2.49 and 2.50 Å and 3 Ni (1 at 2.54, 1 at 2.55 and 1 at 2.58 Å) [cuboctahedron]", "Cu": "6 Ni (2 at 2.49, 2 at 2.50 and 2 at 2.52 Å) and 6 Fe at 2.53 Å [cuboctahedron]"}, "lowest_mixture_of_other_formulas": [{"formula": "FeNi", "space_group": "P4/mmm", "share_of_atoms": 0.771, "formation_energy_eV_per_atom": -0.105, "structure_is_from": "the Materials Project"}, {"formula": "Fe8Ni", "space_group": "I4/mmm", "share_of_atoms": 0.129, "formation_energy_eV_per_atom": -0.044, "structure_is_from": "Alexandria"}, {"formula": "Cu", "share_of_atoms": 0.1}], "energy_above_that_mixture_meV_per_atom": 68}, "run_times": {"relaxation_and_ground_state": ["The learned potential PET-OMat, first guess at the structure, which DFT may not use (10 atoms): 18 s on 4 vCPUs (Intel Xeon).", "r²SCAN single point (10 atoms, 96 k-points, spin-polarised): 27 s on 4 vCPUs (Intel Xeon).", "r²SCAN single point, 44 runs: from 13 s (10 atoms, 378 k-points, light settings) to 1.9 min (20 atoms, 210 k-points, spin-polarised, light settings) on 16 vCPUs (Intel Xeon), summing to 38 min.", "r²SCAN relaxation, 9 runs (spin-polarised): from 71 s (20 atoms, 180 k-points, 5 steps) to 3.7 min (20 atoms, 192 k-points, 17 steps) on 16 vCPUs (Intel Xeon), summing to 21 min.", "r²SCAN single point with band energies, 3 runs (10 atoms, 800 k-points, spin-polarised): from 57 s (bands at 311 k-points) to 88 s (bands at 312 k-points) on 16 vCPUs (Intel Xeon), summing to 3.6 min.", "Together these used 17 vCPU-hours."]}}